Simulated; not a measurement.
{"formula": "AgFe2Cl6", "space_group": "C2", "property": "refractive index and optical absorption", "method": {"name": "r²SCAN+U+rVV10 by independent particles, moved to HSE06's gap, without excitons, local fields, phonons or spin–orbit coupling", "program": "dft", "known_error": "We have no test on magnets, and in our tests on 54 other crystals with direct gaps over 1.2 eV, it missed the refractive index measured below the gap by 3% on average."}, "notes": ["In a magnet one shift for all transitions is crude, and those within an ion's own shell, which colour many such crystals, are missing.", "The onsets share the error of HSE06's gap. In our tests on 44 magnetic insulators of 3d metals, HSE06 missed the measured gap, mostly an edge of absorption, by 0.7 eV on average, and was usually too wide.", "Coordinates of k are in the reciprocal axes of the conventional cell.", "The remaining notes are on the crystal's structure and ground state.", "In our tests on five chlorides and bromides, the gap in r²SCAN with a U was up to 1.5 eV too narrow.", "r²SCAN+U+rVV10 can choose the wrong magnetic order, or give one to a crystal that really has none.", "With a U, an order of the d orbitals can distort a crystal far more than it really does."], "caution": "Some of these results are doubtful; see the notes after them.", "values": {"refractive_index_at_long_wavelengths": 1.95, "electronic_permittivity": 3.8, "refractive_index_at_589_nm": 2.17, "refractive_index_at_589_nm_by_polarisation": {"at 16° from c": 1.98, "along b": 2.12, "at 28° from a": 2.39}, "birefringence_at_long_wavelengths": 0.146, "birefringence_at_589_nm": 0.411, "abbe_number": null, "onset_of_direct_absorption_at_1_per_μm_eV": 2.03, "onset_above_band_gap_eV": 0.37, "onset_of_direct_absorption_at_10_per_μm_eV": 2.44, "direct_absorption_at_589_nm_per_μm": 1.7, "efficiency_of_an_ideal_solar_cell_0.5_μm_thick_by_direct_absorption_percent": 16.3}, "structure": {"cell": {"a": 12.6, "b": 11.299, "c": 6.466, "beta": 101.04}, "sites": [["Ag", "2a", 0, 0, 0], ["Ag", "2b", 0, 0.2089, 0.5], ["Fe", "4c", 0.1932, 0.5227, 0.5431], ["Fe", "4c", 0.2039, 0.7031, 0.0371], ["Cl", "4c", 0.1133, 0.1898, 0.88], ["Cl", "4c", 0.1202, 0.8503, 0.8424], ["Cl", "4c", 0.1289, 0.023, 0.3899], ["Cl", "4c", 0.1296, 0.3669, 0.3615], ["Cl", "4c", 0.1326, 0.6844, 0.3548], ["Cl", "4c", 0.1341, 0.5258, 0.8502]], "relaxed_in": "r²SCAN+U+rVV10 (U = 2.5 eV on Fe)", "starting_structure": "a calculated one from the Open Quantum Materials Database"}, "ground_state": {"method": "r²SCAN+U+rVV10", "program": "dft", "energy_above_hull_meV_per_atom": 69, "magnetic_order": "ferrimagnetic", "kind_of_order_is_decided_in_this_method": false}, "notes_on_the_results": {"notes": ["Every transition is moved up by 0.92 eV, which makes the least direct gap 1.99 eV, as in HSE06. The band gap in HSE06 is 1.66 eV, and without a phonon or the flip of a spin nothing is absorbed between the two.", "The transition across r²SCAN+U+rVV10's least direct gap, at the zone-boundary point k = (1, 0, 0), is forbidden or nearly so: its Kane energy 2|p|²/m is under 0.01 eV. No transition at that point up to 3.0 eV higher has a mean Kane energy of 1 eV.", "The polarisations' onsets lie close together: their spread, from where one reaches 1 per μm to where all do, is 0.07 eV.", "Up to 9 eV, the mean ε₂, smoothed by 0.1 eV, has peaks of 2.5 at 2.6 eV and 2.1 at 4.2 eV.", "Light of 589 nm lies above the direct gap, so the index there is the real part of a complex one, which we haven't tested and which can change fast with the wavelength. The mean index rises by 0.3959 from 656 to 486 nm, for an Abbe number of 3.0, which doesn't count, since the crystal absorbs at or near those wavelengths.", "Sunlight (AM1.5G) offers 23.6 mA/cm² above the band gap of 1.66 eV, of which a film 500 nm thick on a mirror, with no reflection at its front, absorbs 13.1 by direct transitions. With only the radiative loss of a perfect absorber with that gap, a film's efficiency would be 16.3%.", "The remaining notes are on the crystal's structure and ground state.", "The crystal's relaxation began in space group C2/c with 18 atoms in the primitive cell, and didn't keep that symmetry.", "The magnetic order is undecided, since the lowest states are too close to rank with confidence.", "The gap depends on the order: in r²SCAN+U+rVV10 and on the same k-points, another state, with opposed spins and no net moment, has a gap that is 0.08 eV wider."]}, "run_times": {"this_property": ["HSE06 single point with band energies (18 atoms, 24 k-points, bands at 5 k-points, spin-polarised): 2.4 min on 16 vCPUs (AMD EPYC).", "r²SCAN+U+rVV10 single point with independent-particle optics (18 atoms, 90 k-points, 197 bands, k·p interpolation between the k-points, spin-polarised): 3.7 min on 16 vCPUs (AMD EPYC).", "r²SCAN+U+rVV10 single point with independent-particle optics (18 atoms, 90 k-points, 1 k-point for the optics, 47 empty bands, spin-polarised): 3.1 min on 16 vCPUs (Intel Xeon).", "Together these used 2.5 vCPU-hours."]}}